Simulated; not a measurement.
{"formula": "BaPd2Sb", "space_group": "Pmmn", "property": "optical response and colour of a metal", "method": {"name": "r²SCAN+rVV10", "program": "dft", "known_error": "In our tests on 21 metals, its reflectance near 633 nm missed the measured one by 4 percentage points in the median, but by 19 to 28 in copper, TiN and AuAl₂, and in an earlier test by 38 in VN."}, "notes": ["The spectrum is that of independent particles, without local fields or spin–orbit coupling. The free electrons' damping isn't calculated, but taken as 0.1 eV. The transitions between bands are smeared by 0.1 eV, and their lifetimes, which would smooth peaks and dips, are left out.", "A reflectance is a flat surface's at normal incidence, and the colour is that of its mirror reflection in daylight. They and ε are means over polarisations. The film is free-standing and has that mean ε, and the sunlight is AM1.5G. The sphere is far smaller than the wavelength, and a value for a range is a mean over photon energy. The dip is the lowest clear local minimum from 390 to 750 nm, and its place is only rough.", "The lowest plasmon is taken as the first energy at which ε₁ rises through zero with an ε₂ under 2, or under 5 if that zero is sharp. The strongest peak of energy loss can lie far higher. Over 8 eV ε₁ often grazes zero, so the plasmon can be many eV wide, and another zero could have counted. Its energy hasn't been tested against measurement."], "values": {"unscreened_plasma_energy_of_free_electrons_eV": 3.82, "least_unscreened_plasma_energy_over_polarisations_eV": 1.45, "polarisation_of_plasmon_and_onset": "along a", "lowest_plasmon_eV": 10.71, "interband_onset_eV": null, "reflectance_percent": {"450 nm": 36, "550 nm": 44, "633 nm": 42, "650 nm": 42}, "permittivity_at_633_nm": {"ε1": 5.1, "ε2": 12}, "dip_in_reflectance": {"wavelength_nm": 400, "reflectance_percent": 28}, "interband_ε2": {"0.5 eV": 16, "0.75 eV": 9.7, "1 eV": 9.1, "1.25 eV": 11, "1.5 eV": 8.3, "2 eV": 12, "3 eV": 6.2, "5 eV": 7.2}, "colour_CIELAB": {"L*": 72, "a*": -6, "b*": 8, "C*": 10}, "sunlight_absorbed_by_an_opaque_piece_percent": 53, "daylight_through_a_10_nm_film_percent": 35, "width_of_hyperbolic_range_eV": 0.45, "absorption_of_a_small_sphere_in_water_um2_per_um3": {"400 to 700 nm": 23, "700 to 1350 nm": 8.4}, "mean_interband_ε2_from_800_to_2500_nm": 10}, "structure": {"origin_choice": 2, "cell": {"a": 4.726, "b": 7.204, "c": 5.933}, "sites": [["Ba", "2a", 0.25, 0.25, 0.1337], ["Pd", "4e", 0.25, 0.057, 0.6092], ["Sb", "2b", 0.25, 0.75, 0.3501]], "relaxed_in": "r²SCAN+rVV10", "starting_structure": "a guess, made by putting other elements into another crystal's structure, and relaxing or resizing it with learned potentials"}, "ground_state": {"method": "r²SCAN+rVV10", "program": "dft", "energy_above_hull_meV_per_atom": 11, "magnetic_order": "none"}, "notes_on_the_results": {"notes": ["The free electrons' plasma energy is 3.82 eV (5.0 along a, 4.0 along b and 1.4 along c). The plasmon is given for light polarised along a, where the crystal conducts best. That polarisation's ε₁ first rises through zero at 1.87 eV, but with an ε₂ of 6.9 that is too damped to count as a plasmon. The lowest zero that is sharp, or has little loss, is the plasmon at 10.71 eV.", "Up to 8 eV, the mean ε₂ of the transitions between bands has local peaks of 12 at 2.2 eV and 8.3 at 3.7 eV. For light polarised along a, the ε₂ of the transitions between bands is already over 1 at 0.3 eV, the lowest energy that is looked at, so no onset is given. A clear window, in which it stays under 1 just above the plasmon, is looked for only where the plasmon lies under 5 eV.", "At 633 nm, by axis, ε is 1.0 + 7.9i along a, 0.79 + 14i along b and 13 + 14i along c. Depending on the polarisation, it reflects 36% along a, 47% along b and 43% along c, a contrast of 11 points.", "Between 0.5 and 5 eV, a small sphere of it in water absorbs with its most prominent peak at 2.72 eV, where its cross-section for each volume is 35 μm² per μm³ and ε is −0.57 + 5.2i for the polarisation that absorbs most. By 5 eV that cross-section has risen further, to 60. The sphere's plasmon needs ε₁ near −3.5 and a small ε₂.", "From 0.60 eV to 1.05 eV the crystal is hyperbolic: ε₁ is negative for one polarisation and positive for another, and in both larger in size than ε₂. The loss matters least at 0.75 eV, where ε is −34 + 19i along a, −24 + 15i along b and 9.4 + 5.1i along c. Its lower end is set by the positive ε₁, and just beyond it ε is 5.3 + 5.9i along c. Its upper end is set by the negative ε₁, and just beyond it ε is −14 + 14i along a."]}, "run_times": {"this_property": ["r²SCAN+rVV10 single point with independent-particle optics (8 atoms, 300 k-points, 150-point k-mesh for the optics, 149 bands, k·p interpolation between the k-points): 1.8 min on 4 vCPUs (AMD EPYC)."]}}